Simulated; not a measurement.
{"material": "Mg(0001) on Y-ended YB₂(11−21) (aluminium diboride structure)", "family": "metal films on borides", "design": {"metal": "Mg(0001)", "substrate": "YB2(11-21):Y"}, "interface": "Mg(0001) on Y-ended YB₂(11−21) (aluminium diboride structure)", "metal_structure": "hcp", "model": "A clean film on a clean face, at 0 K. It is strained to a common cell with at least six of its atoms to a layer, and never to a smaller one or a multiple of that, even where the two lattices match, so it usually meets the face at many different sites. The work of adhesion is the work to part them, or twice the metal's surface energy if that is less. The contact angle follows from it by the Young–Dupré equation.", "method": "r²SCAN+rVV10 with PAW at 450 eV, in the DFT code. The learned potential PET-MAD searched for the face's reconstruction and the film's placing, and DFT relaxed the lowest that it found, with the ceramic's lower half held and the film's outer layers rigid. There is no dipole correction. Each material's crystal and surface energy, and an insulator's band edges, were calculated once beforehand, and aren't among this design's timed runs.", "check_against_measurements": {"summary": "The work of adhesion was compared with published wetting, mostly read at second hand (Samsonov 1973, Passerone 2006 and 2007, and others). Nearly all is of liquid drops, whose works were divided by 0.78, the median ratio of the liquids' measured tensions to the calculated surface energies. On 18 pairs, changes were 1.21 J/m² off, against 1.36 for predicting none. All 18 were calculated to wet fully, though 13 were measured at over 90°, perhaps on oxidised faces. Each value is then twice the metal's surface energy, whatever the substrate. With one disputed pair, Cu on TiB₂, the method is no better than predicting no change. The height is unchecked. Those pairs are all on TiB₂, ZrB₂ and HfB₂, so the other borides are unchecked, as are films of Sb, Bi and compounds.", "properties": {"work of adhesion": {"bar": "missed, with an error in a change of 1.21 J/m² where at most 0.45 was allowed, and 55% of signs right where 80% were needed", "least_change_taken_as_resolved": "1.3 J/m²"}}}, "warnings": ["This face's ending names its highest atoms, or an ionic crystal's highest cation, which needn't make up its whole outer plane."], "caution": "Some of these results are doubtful; see the notes after them.", "work_of_adhesion_J_per_m2": 1.33, "work_to_part_J_per_m2": 1.39, "work_to_part_before_sides_relax_J_per_m2": 2.1, "work_to_part_by_PET_MAD_J_per_m2": 1.39, "given_back_as_sides_relax_J_per_m2": {"film": 0.68, "ceramic": 0.03}, "contact_angle_degrees": 0, "metal_surface_energy_J_per_m2": 0.66, "ceramic_surface_energy_mean_of_both_faces_J_per_m2": 2.2, "first_layer_above_highest_ceramic_atom_angstrom": 2.09, "first_layer_to_nearest_ceramic_atom": {"Mg–Y": {"least_angstrom": 3.11, "mean_angstrom": 3.29, "film_atoms": 11, "film_atoms_near_the_least": 8, "near_means_within_angstrom": 0.35}, "Mg–B": {"least_angstrom": 2.41, "mean_angstrom": 3.55, "film_atoms": 11, "film_atoms_near_the_least": 4, "near_means_within_angstrom": 0.35}}, "in_the_top_angstrom_of_a_cell_of_the_bare_face": "1 Y and 2 B", "area_angstrom2": 95.7, "film_principal_strains": [0.0221, -0.0301], "angle_as_laid_between_film_shortest_in_plane_bond_and_face_shortest_repeat_degrees": 8.0, "k_mesh": [3, 2, 1], "crystals": ["YB₂ is indexed in P6/mmm, with a = 3.294 Å, c = 3.857 Å, as DFT relaxed it. It started from the Crystallography Open Database's entry 1510853, which PET-MAD relaxed first."], "structure_relaxed_by_PET_MAD": {"cell_angstrom": [[6.936, -4.718, 0.0], [6.419, 9.436, 0.0], [0.0, 0.0, 29.527]], "elements": ["Y", "Y", "Y", "Y", "B", "B", "B", "B", "B", "B", "B", "B", "Y", "Y", "Y", "Y", "B", "B", "B", "B", "B", "B", "B", "B", "Y", "Y", "Y", "Y", "B", "B", "B", "B", "B", "B", "B", "B", "Y", "Y", "Y", "Y", "B", "B", "B", "B", "B", "B", "B", "B", "Y", "Y", "Y", "Y", "B", "B", "B", "B", "B", "B", "B", "B", "Y", "Y", "Y", "Y", "B", "B", "B", "B", "B", "B", "B", "B", "Mg", "Mg", "Mg", "Mg", "Mg", "Mg", "Mg", "Mg", "Mg", "Mg", "Mg", "Mg", "Mg", "Mg", "Mg", "Mg", "Mg", "Mg", "Mg", "Mg", "Mg", "Mg", "Mg", "Mg", "Mg", "Mg", "Mg", "Mg", "Mg", "Mg", "Mg", "Mg", "Mg", "Mg", "Mg", "Mg", "Mg", "Mg", "Mg", "Mg", "Mg", "Mg", "Mg", "Mg"], "positions_angstrom": [[1.917, 2.096, 13.596], [7.037, 2.119, 13.671], [5.197, 6.78, 13.587], [3.849, -2.592, 13.596], [8.694, -0.071, 12.643], [6.844, 4.646, 12.636], [11.909, 4.635, 12.62], [3.627, -0.062, 12.625], [6.443, -3.376, 12.627], [4.6, 1.357, 12.628], [9.659, 1.347, 12.646], [7.811, 6.072, 12.621], [6.115, -0.713, 12.159], [4.248, 3.99, 12.166], [9.328, 3.998, 12.161], [1.044, -0.724, 12.158], [8.647, -1.28, 11.304], [6.792, 3.429, 11.317], [11.861, 3.43, 11.298], [3.58, -1.278, 11.299], [7.564, -2.879, 11.292], [5.712, 1.847, 11.304], [10.779, 1.836, 11.298], [8.918, 6.558, 11.289], [3.162, 1.288, 10.508], [8.233, 1.287, 10.516], [6.374, 5.997, 10.506], [11.443, 6.001, 10.504], [0.626, 0.682, 9.782], [5.703, 0.683, 9.783], [3.834, 5.399, 9.788], [8.911, 5.4, 9.781], [2.791, 3.869, 9.801], [7.869, 3.865, 9.8], [6.002, 8.581, 9.795], [4.656, -0.848, 9.798], [7.212, -1.456, 9.006], [5.349, 3.262, 9.006], [10.422, 3.262, 9.006], [2.14, -1.456, 9.006], [1.742, 1.14, 8.278], [6.814, 1.14, 8.278], [4.951, 5.858, 8.278], [10.024, 5.858, 8.278], [2.773, 2.671, 8.316], [7.846, 2.671, 8.316], [5.983, 7.389, 8.316], [4.636, -2.047, 8.316], [4.333, 0.584, 7.358], [9.405, 0.584, 7.358], [7.542, 5.302, 7.358], [6.196, -4.134, 7.358], [6.822, 0.076, 6.926], [4.959, 4.794, 6.926], [10.032, 4.794, 6.926], [1.75, 0.076, 6.926], [6.534, -1.252, 5.886], [4.671, 3.466, 5.886], [9.744, 3.466, 5.886], [7.88, 8.184, 5.886], [1.973, 2.36, 5.53], [7.045, 2.36, 5.53], [5.182, 7.078, 5.53], [3.836, -2.358, 5.53], [3.732, 3.162, 7.083], [8.805, 3.162, 7.083], [6.942, 7.88, 7.083], [5.595, -1.556, 7.083], [2.59, -0.14, 5.5], [7.662, -0.14, 5.5], [5.799, 4.578, 5.5], [10.872, 4.578, 5.5], [12.753, 2.166, 16.619], [9.906, 3.328, 15.786], [14.616, 0.512, 14.917], [15.206, 3.898, 15.894], [12.602, 5.099, 14.93], [17.129, 1.564, 16.652], [17.755, 5.303, 14.893], [15.739, 7.063, 16.648], [19.89, 3.464, 15.891], [18.363, 8.572, 15.948], [15.799, 9.811, 14.944], [15.368, 2.483, 18.86], [12.306, 3.509, 19.034], [16.219, -0.577, 18.811], [17.783, 4.622, 18.155], [14.756, 5.483, 18.908], [11.814, 6.518, 18.996], [20.523, 6.663, 17.196], [17.349, 7.604, 18.988], [14.105, 8.652, 18.833], [13.222, 0.17, 18.821], [16.596, 10.567, 18.307], [13.778, 2.112, 21.464], [10.672, 2.97, 21.464], [14.502, -0.89, 21.464], [16.159, 4.257, 21.464], [13.053, 5.114, 21.464], [16.883, 1.254, 21.464], [18.54, 6.401, 21.464], [15.434, 7.259, 21.464], [19.264, 3.399, 21.464], [17.816, 9.404, 21.464], [14.71, 10.261, 21.464], [15.607, 2.541, 24.027], [12.501, 3.399, 24.027], [16.331, -0.461, 24.027], [17.988, 4.686, 24.027], [14.882, 5.543, 24.027], [11.777, 6.401, 24.027], [20.369, 6.83, 24.027], [17.263, 7.688, 24.027], [14.158, 8.546, 24.027], [13.225, 0.396, 24.027], [16.539, 10.69, 24.027]]}, "structure_relaxed_by_DFT": {"cell_angstrom": [[6.936, -4.718, 0.0], [6.419, 9.436, 0.0], [0.0, 0.0, 29.527]], "elements": ["Y", "Y", "Y", "Y", "B", "B", "B", "B", "B", "B", "B", "B", "Y", "Y", "Y", "Y", "B", "B", "B", "B", "B", "B", "B", "B", "Y", "Y", "Y", "Y", "B", "B", "B", "B", "B", "B", "B", "B", "Y", "Y", "Y", "Y", "B", "B", "B", "B", "B", "B", "B", "B", "Y", "Y", "Y", "Y", "B", "B", "B", "B", "B", "B", "B", "B", "Y", "Y", "Y", "Y", "B", "B", "B", "B", "B", "B", "B", "B", "Mg", "Mg", "Mg", "Mg", "Mg", "Mg", "Mg", "Mg", "Mg", "Mg", "Mg", "Mg", "Mg", "Mg", "Mg", "Mg", "Mg", "Mg", "Mg", "Mg", "Mg", "Mg", "Mg", "Mg", "Mg", "Mg", "Mg", "Mg", "Mg", "Mg", "Mg", "Mg", "Mg", "Mg", "Mg", "Mg", "Mg", "Mg", "Mg", "Mg", "Mg", "Mg", "Mg", "Mg"], "positions_angstrom": [[1.895, 2.111, 13.577], [7.019, 2.145, 13.637], [5.175, 6.784, 13.561], [3.834, -2.565, 13.578], [8.729, -0.089, 12.591], [6.874, 4.632, 12.58], [11.948, 4.614, 12.572], [3.66, -0.071, 12.585], [6.471, -3.402, 12.585], [4.634, 1.337, 12.586], [9.693, 1.324, 12.598], [7.845, 6.049, 12.575], [6.142, -0.724, 12.134], [4.278, 3.975, 12.141], [9.356, 3.985, 12.138], [1.074, -0.739, 12.138], [8.653, -1.286, 11.259], [6.794, 3.423, 11.265], [11.866, 3.424, 11.254], [3.586, -1.283, 11.259], [7.573, -2.882, 11.258], [5.718, 1.844, 11.26], [10.784, 1.835, 11.262], [8.925, 6.553, 11.252], [3.162, 1.284, 10.496], [8.235, 1.284, 10.501], [6.374, 5.995, 10.494], [11.442, 6.0, 10.495], [0.634, 0.683, 9.759], [5.709, 0.688, 9.756], [3.841, 5.4, 9.758], [8.92, 5.404, 9.754], [2.809, 3.859, 9.766], [7.884, 3.858, 9.765], [6.018, 8.574, 9.764], [4.673, -0.856, 9.766], [7.212, -1.456, 9.006], [5.349, 3.262, 9.006], [10.422, 3.262, 9.006], [2.14, -1.456, 9.006], [1.742, 1.14, 8.278], [6.814, 1.14, 8.278], [4.951, 5.858, 8.278], [10.024, 5.858, 8.278], [2.773, 2.671, 8.316], [7.846, 2.671, 8.316], [5.983, 7.389, 8.316], [4.636, -2.047, 8.316], [4.333, 0.584, 7.358], [9.405, 0.584, 7.358], [7.542, 5.302, 7.358], [6.196, -4.134, 7.358], [6.822, 0.076, 6.926], [4.959, 4.794, 6.926], [10.032, 4.794, 6.926], [1.75, 0.076, 6.926], [6.534, -1.252, 5.886], [4.671, 3.466, 5.886], [9.744, 3.466, 5.886], [7.88, 8.184, 5.886], [1.973, 2.36, 5.53], [7.045, 2.36, 5.53], [5.182, 7.078, 5.53], [3.836, -2.358, 5.53], [3.732, 3.162, 7.083], [8.805, 3.162, 7.083], [6.942, 7.88, 7.083], [5.595, -1.556, 7.083], [2.59, -0.14, 5.5], [7.662, -0.14, 5.5], [5.799, 4.578, 5.5], [10.872, 4.578, 5.5], [12.817, 2.234, 16.584], [9.887, 3.287, 15.778], [14.632, 0.521, 14.879], [15.274, 3.972, 15.892], [12.588, 5.074, 14.915], [17.119, 1.541, 16.635], [17.787, 5.365, 14.884], [15.751, 7.106, 16.64], [19.836, 3.386, 15.884], [18.391, 8.671, 15.936], [15.762, 9.794, 14.925], [15.406, 2.503, 18.856], [12.345, 3.468, 19.05], [16.249, -0.563, 18.816], [17.788, 4.609, 18.184], [14.78, 5.494, 18.903], [11.819, 6.468, 18.973], [20.486, 6.64, 17.152], [17.385, 7.626, 18.965], [14.104, 8.637, 18.829], [13.23, 0.236, 18.829], [16.606, 10.576, 18.278], [13.782, 2.119, 21.428], [10.676, 2.977, 21.428], [14.506, -0.883, 21.428], [16.163, 4.264, 21.428], [13.057, 5.122, 21.428], [16.887, 1.262, 21.428], [18.544, 6.409, 21.428], [15.438, 7.266, 21.428], [19.268, 3.406, 21.428], [17.82, 9.411, 21.428], [14.714, 10.269, 21.428], [15.61, 2.548, 23.99], [12.505, 3.406, 23.99], [16.335, -0.454, 23.99], [17.992, 4.693, 23.99], [14.886, 5.551, 23.99], [11.78, 6.408, 23.99], [20.373, 6.837, 23.99], [17.267, 7.695, 23.99], [14.162, 8.553, 23.99], [13.229, 0.404, 23.99], [16.543, 10.698, 23.99]]}, "work_of_adhesion_is_capped": "The calculated work to part is larger than the metal's own work of cohesion, so the work of adhesion is the latter. The work to part is the interface's, and a margin of under about 0.1 J/m² doesn't settle which would break first.", "notes_on_the_results": {"warnings": ["The first layer's atoms have moved sideways against one another by 0.9 Å in rms, so that layer has turned or rearranged under the rest of the film, and the results are for that structure. In PET-MAD this placing takes 1.39 J/m² to part, against a median of 1.39 for all 16.", "The first layer has been pulled out of shape. For 1 of its 11 Mg, the nearest atom of the film's other layers is 4.36 Å away, against 3.13 Å as it was laid. Parting the film just behind that layer wasn't calculated.", "In every placing that PET-MAD tried, some atom left its layer, so this interface is not abrupt."]}, "run_times": ["search of a film's placings with PET-MAD (116 atoms): 74 s on 16 vCPUs (Intel Xeon).", "r²SCAN+rVV10 relaxation of a slab, 6 runs (44 to 116 atoms): 47 to 782 s each on 16 vCPUs (Intel Xeon)."]}